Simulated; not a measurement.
{"formula": "Ca5Al", "space_group": "Cmmm", "property": "plasma frequency and Fermi velocity", "method": {"name": "r²SCAN", "program": "The DFT code and BoltzTraP2 26.3.1", "known_error": "In our tests on 28 metals, its plasma frequencies missed the measured ones by 13% in the median and were mostly too high, most of all in the magnets Fe and FeSn, at 1.7 and 2.6 times the measured."}, "notes": ["BoltzTraP2 interpolated the bands from 440 irreducible k-points. The sums over the Fermi surface are at 300 K, without spin–orbit coupling. The plasma frequency is Drude's, unscreened. All electrons are taken to have one mean free path λ, which isn't calculated. Correlations that make electrons heavier are left out."], "values": {"plasma_frequency_eV": 2.66, "rms_fermi_velocity_1e5_m_per_s": 3.46, "resistivity_times_mean_free_path_1e-16_ohm_m2": 28.6, "lowest_plasma_frequency_eV": 2.34, "highest_plasma_frequency_eV": 3.09, "resistivity_times_mean_free_path_along_best_axis_1e-16_ohm_m2": 22.3, "resistivity_times_mean_free_path_along_worst_axis_1e-16_ohm_m2": 38.7}, "structure": {"cell": {"a": 5.341, "b": 14.628, "c": 5.407}, "sites": [["Ca", "2a", 0, 0, 0], ["Ca", "4i", 0, 0.3457, 0], ["Ca", "4j", 0, 0.1488, 0.5], ["Al", "2c", 0.5, 0, 0.5]], "relaxed_in": "r²SCAN", "starting_structure": "a calculated one from the Alexandria database"}, "ground_state": {"method": "r²SCAN", "program": "dft", "energy_above_hull_meV_per_atom": 81, "magnetic_order": "none"}, "notes_on_the_results": {"notes": ["The plasma frequency is 3.09 eV along b, 2.47 along c and 2.34 along a, with a root mean square of 2.66. On their own k-mesh, these sums have 0.79 states per eV and atom at the Fermi level.", "The resistivity times λ is 22.3 × 10⁻¹⁶ Ω m² along b, 29.4 along c and 38.7 along a, with a harmonic mean of 28.6.", "The remaining notes are on the crystal's structure and ground state.", "Another structure of this formula, one from OQMD in space group Pnma, lies 37 meV per atom below the crystal."]}, "run_times": {"this_property": ["r²SCAN single point with band energies (6 atoms, 200 k-points, bands at 80 k-points): 16 s on 4 vCPUs (Intel Xeon).", "r²SCAN single point with band energies, 4 runs (6 atoms, 200 k-points): from 3 s (bands at 170 k-points) to 19 s (bands at 320 k-points) on 16 vCPUs, summing to 42 s.", "BoltzTraP2, band interpolation and Boltzmann transport, 3 runs (6 atoms, 7 bands): from 4 s (80 irreducible k-points) to 5 s (440 irreducible k-points) on 4 vCPUs (AMD EPYC), summing to 14 s.", "Together these used 13 vCPU-minutes."]}}